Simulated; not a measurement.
{"formula": "NaNpBr4", "space_group": "Imma", "property": "relaxed structure and formation energy", "method": {"name": "r²SCAN+U (U = 1 eV on Np)", "program": "dft", "known_error": "On 18 oxides and halides of Np and Pu in our tests, each left out of the fit of its elements' energies, it missed measured formation enthalpies by 0.04 eV per atom on average, but, partly against estimated enthalpies, it put some halides 0.05 to 0.27 too low."}, "notes": ["A learned potential took the relaxation's first steps, and DFT finished it. No distortion of lower symmetry was looked for, except any that an order of spins or orbitals brings, so the crystal may be unstable against one.", "The values with spin–orbit coupling rest on a further run, with no atom moved and the spins started along c. All the others leave it out.", "The hull is built from a list of measured and predicted phases of these elements, in the same method. Most of those were relaxed by a learned potential and then loosely by DFT, which in a few left the potential's cell as it was.", "The energies of the metals with a U, and of O₂, F₂ and Cl₂, each have a shift that is fitted to measured formation enthalpies.", "In our tests on halides, partly against estimated enthalpies, the method favoured trivalent Np too much, by up to 0.25 eV per atom, which bears on the energy above the hull.", "A label such as Br1 counts that element's sites, in the structure's order.", "The formation energy is relative to bcc Na, Np's fitted energy and solid Br₂.", "Our list of phases has no other structure of this formula, so none was compared.", "The moments on neptunium are the spins alone, without the orbital moment, which opposes the spin and is usually as large or larger. The real moments on neptunium, and their order, may be quite different, or they may vanish.", "Neptunium has no stable isotope, so this crystal is radioactive.", "The formation energy isn't corrected for spin–orbit coupling.", "In our tests on NpO₂ and PuO₂, the gap in r²SCAN+U was 0.9 to 1.4 eV too narrow (against the measured gaps in McCleskey et al., J. Appl. Phys. 113, 013515, 2013).", "With spin–orbit coupling a gap in r²SCAN+U is usually too narrow, so it needn't be nearer the real one than the gap without.", "r²SCAN+U can choose the wrong magnetic order, or give one to a crystal that really has none."], "caution": "Some of these results are doubtful; see the notes after them.", "values": {"formation_energy_eV_per_atom": -1.874, "energy_above_hull_meV_per_atom": 46, "band_gap_eV": 2.78, "gap_is_direct": true, "least_direct_gap_eV": 2.78, "density_g_per_cm3": 4.32, "volume_Å3_per_atom": 37.12, "magnetic_order": "antiferromagnetic", "kind_of_order_is_decided_in_this_method": false, "net_moment_μB_per_formula_unit": 0.0, "band_gap_with_spin_orbit_eV": 2.62, "dimensions_of_bonding": 3, "is_polar": false, "nearest_neighbours_Å": {"Np–Br": 2.86, "Na–Br": 2.93}, "neighbours": {"Na": "6 Br (4 at 2.93 and 2 at 3.03 Å) [NaBr₆ octahedron, angles 85 to 95°]", "Np": "6 Br (2 at 2.86 and 4 at 2.95 Å) [NpBr₆ octahedron, angles 84 to 96°]", "Br1": "1 Np at 2.86 Å and 2 Na at 2.93 Å", "Br2": "2 Np at 2.95 Å and 1 Na at 3.03 Å"}, "lowest_mixture_of_other_formulas": [{"formula": "NpBr3", "space_group": "P6_3/m", "share_of_atoms": 0.667, "formation_energy_eV_per_atom": -1.975, "structure_is_from": "the Materials Project"}, {"formula": "NaBr", "space_group": "Fm-3m", "share_of_atoms": 0.333, "formation_energy_eV_per_atom": -1.807, "structure_is_from": "the Materials Project"}], "energy_above_that_mixture_meV_per_atom": 46}, "structure": {"cell": {"a": 8.379, "b": 8.805, "c": 12.074}, "sites": [["Na", "4c", 0.25, 0.25, 0.25], ["Np", "4a", 0, 0, 0], ["Br", "8h", 0, 0.0179, 0.2367], ["Br", "8i", 0.2352, 0.25, 0.9991]], "relaxed_in": "r²SCAN+U (U = 1 eV on Np)", "before_relaxation": {"source": "a calculated one from the Alexandria database", "space_group": "Imma", "cell": {"a": 8.576, "b": 8.697, "c": 12.385}, "sites": [["Na", "4c", 0.25, 0.25, 0.25], ["Np", "4a", 0, 0, 0], ["Br", "8h", 0, 0.0154, 0.2298], ["Br", "8i", 0.2299, 0.25, 0.9995]]}}, "notes_on_the_results": {"notes": ["The lowest orders that were compared lie within 1 meV per magnetic atom of each other, so in this method the crystal would order only below about 10 K, if at all, unless other pairs of spins couple more strongly.", "Through its 6 Br, Na shares edges with 2 Na and 4 Np. Through its 6 Br, Np shares edges with 4 Na and 2 Np.", "The magnetic order is undecided, since the lowest states are too close to rank with confidence.", "The gap depends on the order: in r²SCAN+U and on the same k-points, another state, with a net moment of 4.0 μB per formula unit, has a gap that is 0.21 eV narrower.", "Occupations of the f shells' natural orbitals, out of 1 for each spin, with U = 1 eV on Np: Np, majority 1.00 × 3, 0.99, 0.05, 0.04, 0.01 and minority 0.04, 0.03 × 2, 0.01 × 3, 0.00. These 5f orbitals are found without spin–orbit coupling, which would mix them, so the real states are combinations of them.", "The electrons with a U may settle in several states, and this is the lowest that a search found in this cell.", "The band gap is direct, at the zone-boundary point k = (0, 0.5, 0.5). The valence bands are as high at Γ, to within 0.01 eV. Here k is in the reciprocal axes of the conventional cell."]}, "run_times": {"relaxation_and_ground_state": ["The learned potential PET-OMat, first guess at the structure, which DFT may not use (12 atoms): 13 s on 4 vCPUs (Intel Xeon).", "r²SCAN+U single point, 9 runs (spin-polarised): from 36 s (12 atoms, 16 k-points, light settings) to 1.9 min (12 atoms, 3×3×3 k-mesh) on 4 vCPUs (Intel Xeon), summing to 10 min.", "r²SCAN+U single point, 3 runs (24 atoms, 16 k-points, spin-polarised, light settings): 14 to 59 s each on 16 vCPUs, summing to 94 s.", "r²SCAN+U search for the lowest filling of the orbitals, 2 runs (12 atoms, 2×2×2 k-mesh, spin-polarised, light settings): 32 s to 4.0 min each on 4 vCPUs (Intel Xeon).", "r²SCAN+U relaxation, 3 runs (12 atoms, spin-polarised): from 70 s (108 k-points, 2 steps) to 1.9 min (3×3×3 k-mesh, 12 steps) on 16 vCPUs (Intel Xeon), summing to 4.8 min.", "r²SCAN+U single point with band energies, 2 runs (12 atoms, 108 k-points, spin-polarised): 22 s (bands at 39 k-points) and 81 s (bands at 75 k-points) on 16 vCPUs.", "r²SCAN+U single point with band energies (12 atoms, 16 k-points, bands at 15 k-points, spin-polarised): 84 s on 4 vCPUs (Intel Xeon).", "r²SCAN+U+SOC single point with band energies, 2 runs (12 atoms, 16 k-points): 74 s (bands at 15 k-points) and 6.4 min (with a search for the band edges over many further k-points) on 16 vCPUs.", "Together these used 5.3 vCPU-hours."]}}